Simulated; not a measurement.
{"formula": "VCo3", "space_group": "Pm-3m", "property": "surface energy and work function", "of": {"face": "(1 0 0)", "terminations": ["VCo, with 2 Co at 1.76 Å beneath it as cut", "2 Co, with VCo at 1.76 Å beneath it as cut"]}, "method": {"name": "r²SCAN on a slab", "program": "dft", "known_error": "In our r²SCAN tests on four faces of Fe and Ni, work functions were 0.25 to 1.0 eV too low, and Fe's mean surface energy matched measurement; other magnets' are untested."}, "notes": ["The slab was started in the crystal's magnetic order, and no other was tried at the face.", "The surface stress is rough: in our test on one face of a metal, it went from 0.8 to 1.9 N/m with the mesh and the thickness.", "The moments are sizes, for each element's outermost atoms, however deep those lie. Each is within a sphere whose radius is about 0.4 of its atom's shortest bond, so a change in that bond at the face changes the value by that alone.", "The cut breaks 32.4 Co–Co (2.48 Å) and 32.4 V–Co (2.48 Å) bonds per nm², for the two new faces together.", "The slab's two sides differ, so its energy and stress are their means, and any pair of numbers is in the order of the terminations.", "The slab is bare and stoichiometric. A learned potential (PET-OMat) chose its cut and starting positions, from which r²SCAN relaxed it, with its middle held. A reconstruction may have been missed, and no other thickness was tried.", "The remaining notes are on the crystal's structure and ground state.", "r²SCAN puts the magnetic metals Cr, Fe and Co too low in energy beside many of their compounds, so one that has been made can seem unstable, most of all where that element is among its competing phases.", "r²SCAN can give a metal moments that are too large, or that the real one lacks, and can choose the wrong order."], "caution": "The crystal's structure or ground state is in some doubt; see the notes after the results.", "structure": {"cell": {"a": 3.512}, "sites": [["V", "1a", 0, 0, 0], ["Co", "3c", 0, 0.5, 0.5]], "relaxed_in": "r²SCAN", "starting_structure": "a calculated one from the Open Quantum Materials Database", "slab": {"atoms": 12, "thickness_A": 10.5, "surface_cell": {"a": 3.51, "b": 3.51, "gamma": 90.0}}}, "values": {"mean_surface_energy_J_per_m2": 2.74, "work_function_eV": [4.45, 4.38], "mean_tensile_surface_stress_averaged_over_directions_N_per_m": 1.4, "outer_atoms_move_out_from_slab_middle_A": [{"V": 0.12, "Co": -0.09}, {"Co": 0.01}], "moment_within_spheres_of_topmost_atoms_μB": [{"V": 1.85, "Co": 1.65}, {"V": 1.09, "Co": 1.86}], "their_moment_within_spheres_in_the_crystal_μB": [{"V": 1.11, "Co": 1.13}, {"V": 1.11, "Co": 1.13}]}, "ground_state": {"method": "r²SCAN", "program": "dft", "energy_above_hull_meV_per_atom": 42, "magnetic_order": "ferrimagnetic"}, "notes_on_the_results": {"notes": ["The remaining notes are on the crystal's structure and ground state.", "Another structure of this formula, one from the Materials Project in space group P6_3/mmc, lies 7 meV per atom below the crystal."]}, "run_times": {"this_property": ["The learned potential PET-OMat, first guess at the structure, which DFT may not use (4 atoms): 7 s on 4 vCPUs (Intel Xeon).", "The learned potential PET-OMat, screening and relaxations of candidate slabs, 3 runs (at most 96 atoms): from 17 s (1 face) to 69 s (8 faces) on 16 vCPUs, summing to 2.0 min.", "r²SCAN relaxation in a fixed cell, 4 runs (spin-polarised, cell with vacuum): from 97 s (24 atoms, 64 k-points, 4 steps) to 21 min (40 atoms, 48 k-points, 5 steps) on 16 vCPUs (AMD EPYC), summing to 33 min.", "r²SCAN single point, 5 runs (spin-polarised): from 73 s (24 atoms, 121 k-points, cell with vacuum) to 7.9 min (40 atoms, 88 k-points, cell with vacuum) on 16 vCPUs (AMD EPYC), summing to 18 min.", "r²SCAN single point, 3 runs (4 atoms, spin-polarised): from 59 s (4,864 k-points) to 3.5 min (4,752 k-points) on 4 vCPUs (AMD EPYC), summing to 6.7 min.", "Together these used 15 vCPU-hours.", "These runs were for 4 cuts of its faces together."]}}